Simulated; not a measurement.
{"formula": "Mn3Si", "space_group": "Fm-3m", "property": "relaxed structure and ground state", "method": {"name": "r²SCAN", "program": "VASP 6.6.1", "in_general": "The crystal is relaxed with density functional theory in VASP, a plane-wave PAW code, using r²SCAN, a meta-GGA functional, with spin. DFT starts from a learned potential's guess (PET-MAD or PET-OMat) where that lies near the starting structure, and from the starting structure too where the guess goes far. A few collinear magnetic orders are tried wherever a moment survives, and the relaxation keeps the starting symmetry unless such an order lowers it. All this is at 0 K, for perfectly ordered crystals, without zero-point energy, spin–orbit coupling, a Hubbard U or long-range dispersion forces. VASP gives the energies, forces and stresses, and our own optimiser moves the atoms and the cell, with the stress corrected for the finite cutoff."}, "values": {"volume_Å3_per_atom": 11.26, "density_g_per_cm3": 7.11, "formation_energy_eV_per_atom": -0.196, "cohesive_energy_eV_per_atom": 3.79, "band_gap_eV": 0.0, "magnetic_order": "ferrimagnetic", "net_spin_moment_μB_per_formula_unit": 1.0, "largest_atomic_spin_moment_μB": 3.09}, "structure": {"cell": {"a": 5.647}, "sites": [["Mn", "4a", 0, 0, 0], ["Mn", "8c", 0.25, 0.25, 0.25], ["Si", "4b", 0.5, 0.5, 0.5]], "relaxed_in": "r²SCAN", "starting_structure": "a measured one from the Crystallography Open Database", "before_relaxation": {"space_group": "Fm-3m", "cell": {"a": 5.722}, "sites": [["Mn", "4a", 0, 0, 0], ["Mn", "8c", 0.25, 0.25, 0.25], ["Si", "4b", 0.5, 0.5, 0.5]]}}, "measured": ["Measured at an unlisted temperature: a = 5.722 Å (Acta Chemica Scandinavica, 1960; COD 9015794). The relaxed volume is 3.9% smaller."], "notes_on_the_results": {"notes": ["Relaxed Mn₃Si: space group Fm-3m, 4 atoms in the primitive cell, 11.26 Å³ per atom, 7.11 g/cm³", "Neighbours: Mn1 has 8 Mn at 2.45 Å and 6 Si at 2.82 Å. Mn2 has 4 Si at 2.45 Å and 10 Mn (4 at 2.45 and 6 at 2.82 Å). Si has 14 Mn (8 at 2.45 and 6 at 2.82 Å). The shortest Si–Si distance is 3.99 Å.", "Formation energy: −0.196 eV per atom, from antiferromagnetic δ-Mn (space group Im-3m, lower in r²SCAN than its usual form) and Si (space group Fd-3m).", "Cohesive energy: 3.79 eV per atom, from free atoms. The elements' own are Mn 3.23, Si 4.67.", "Magnetism: ferrimagnetic, with a net moment of 1.00 μB per formula unit (μ₀M = 0.259 T). Spins are opposed in all of the Mn1–Mn2 pairs at 2.45 Å and in none of the Mn2–Mn2 pairs at 2.82 Å. The moments within atomic spheres, whose radii are about 0.4 of each atom's shortest bond and so grow with it, are Mn1 3.09, Mn2 −1.10, Si 0.07 μB.", "This is the lowest state found from 14 collinear starts. On the structure relaxed from parallel spins, rougher runs with fewer k-points give the states these energies in meV per Mn, by the share of pairs that are opposed: parallel on Mn1 with Mn2 opposed, −109; 3/4 of Mn1–Mn2 at 2.41 Å and half of Mn2–Mn2 at 2.79 Å, −58; half of Mn1–Mn2 at 2.41 Å and 1/3 of Mn2–Mn2 at 2.79 Å (0.8 to 2.4 μB on Mn), −37; parallel (0.7 to 1.6 μB on Mn), 0. The order that ends lowest has all of Mn1–Mn2 at 2.41 Å and none of Mn2–Mn2 at 2.79 Å opposed. With each relaxed and with the full k-points, this state lies 123 meV per Mn below the state that is the list's zero. The list leaves out further states, from −30 up.", "Band gap (r²SCAN): none, so it is a metal. The density of states at the Fermi level, averaged over about 0.1 eV, is 0.53 per eV per atom. Its spin polarisation is 100%, in favour of the majority spin. It is a half-metal: the minority spin has a gap of 1.13 eV, with the Fermi level 0.43 eV above the gap's lower edge."]}, "run_times": {"this_calculation": ["VASP, r²SCAN single point, 15 runs (light settings): from 33 s (4 atoms, 8×8×8 k-mesh) to 40 min (8 atoms, 256 k-points, spin-polarised) on 4 vCPUs, summing to 2.7 h.", "The learned potential PET-OMat, finite-difference Hessian to precondition DFT's relaxation, 8 runs: from 9 s (4 atoms) to 12 s (8 atoms) on 4 vCPUs (AMD EPYC), summing to 84 s.", "VASP, r²SCAN relaxation, 3 runs (4 atoms, 432 k-points, spin-polarised): from 2.4 min to 4.2 min (both of those: 3 steps) on 4 vCPUs, summing to 10 min.", "VASP, r²SCAN relaxation, 6 runs (spin-polarised): from 72 s (4 atoms, 13×13×13 k-mesh, 1 step) to 13 min (8 atoms, 216 k-points, 8 steps) on 16 vCPUs (AMD EPYC), summing to 35 min.", "VASP, r²SCAN single point with band energies (4 atoms, 13×13×13 k-mesh, bands at 107 k-points, spin-polarised): 78 s on 16 vCPUs (Intel Xeon).", "Together these used 21 vCPU-hours."]}}